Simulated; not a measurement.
{"material": "amorphous SiO₂/largely crystalline HfO₂ with an oxide layer of 50% Ca and 50% Y", "family": "dipole layers between amorphous silica and largely crystalline hafnia", "design": {"dopant": "Ca", "codopant": "Y", "share": 50}, "added_cations_1e14_per_cm2": {"Ca": 3.63, "Y": 3.63}, "method": "Learned potentials made this structure. NEP89 quenched the two films, and PET-MAD relaxed them, and then, with every mass set to 25 u, melted the middle of the stack at 5000 K, held it at 3200 K for 4.5 ps, cooled it to 1400 K in 9 ps and then to 100 K, and relaxed it. r²SCAN at 500 eV (PAW, Γ point, dipole correction) then relaxed it for up to 12 steps, towards 0.12 eV/Å. Atoms tagged 0 stayed where the potentials put them, and those tagged 2 moved as one body. The undoped stacks' and crystalline oxides' values were calculated beforehand in the DFT code, with the same PAW files. A threshold shift is the vacuum step of a blank, which is the same stack with a layer of HfO₂, less this stack's.", "check_against_measurements": "This method missed its check: for six elements, differences between mean shifts were 0.32 V off, where 0.25 was allowed and predicting no change gives 0.44. That supports a large change's direction, and not its size. The other quantities are unchecked. No measured shift was compared for Ca. Measured with Y alone, in other stacks: −0.14 V for 0.1 nm of its oxide, and −0.22 V for 0.7 nm (Zheng et al., IEEE Transactions on Electron Devices, 2022).", "limits": "There is no silicon channel, gate metal or fixed charge, and the layer was put at the interface by hand. The potentials have no explicit long-range electrostatics. PET-MAD's energies favour large dipoles more than r²SCAN's do, so it probably exaggerates differences between layers. The slab's free faces can set its gap. The melt's height is fixed by an assumed volume for each oxide, which the added thickness mostly repeats.", "note": "This is one small glass. Its step scatters from glass to glass by 0.6 to 1.2 V, depending on the layer, so only the mean of many is a prediction. A state's shares are as the DFT code divides it among the atoms, and another division would give other shares.", "zero_of_the_shifts": "The blank only adds HfO₂ to HfO₂, which should shift nothing, yet its vacuum step lies 0.26 ± 0.05 V from that of the stack with no layer, for an unknown cause. So the zero of these shifts is unsure by about that much, and those from the blank were mostly more negative than the measured ones.", "threshold_shift_of_all_cells_V": {"mean": -0.735, "standard_error": 0.08, "cells": 128, "mean_from_the_stack_with_no_layer": -0.47}, "r2SCAN": {"vacuum_step_hafnia_less_silica_eV": 0.449, "slab_gap_eV": 2.534, "highest_filled_state_shares": {"O": 0.95, "Si": 0.03, "Hf": 0.0, "Y": 0.0, "Ca": 0.01}, "lowest_empty_state_shares": {"O": 0.54, "Si": 0.46, "Hf": 0.0, "Y": 0.0, "Ca": 0.0}, "threshold_shift_V": -1.504, "largest_force_left_eV_per_angstrom": 1.225, "dopants": {"Ca": {"effective_coordination_number": 4.75, "oxygen_bond_angstrom": 2.361, "share_of_its_oxygens_on_Si": 0.63, "share_of_its_oxygens_on_Hf": 0.53}, "Y": {"effective_coordination_number": 5.74, "oxygen_bond_angstrom": 2.283, "share_of_its_oxygens_on_Si": 0.42, "share_of_its_oxygens_on_Hf": 0.63}}, "Si_O_Si_bridges": 42, "oxygens_on_one_Si": 12, "O_O_bonds": 0}, "structure_from_the_learned_potentials": {"cell_angstrom": [10.5, 10.5, 29.0], "elements": "O Si O O O Si Si Si Si O O Si O O Si O O Si O O O Si O O O O O Si Si Si O O O O O Si O Si O Si O O O Si Si O O O Si Si O O Si O Si O O O O O O Si O O Si O O O O O O Si Hf O O Hf O Hf O Hf O O Hf O Hf O O O O O Hf Hf Hf O O Hf O O O Hf O Hf O Hf O O O O Hf Hf Hf Hf O Hf O O O Hf O O O O O Hf O Hf O O O O Hf O O O O Hf O O O O O Hf O O Y O Ca O Y O Ca Y O Ca Y O O O O O Ca O", "tags": "000101101000011110101101111000110100010111000001100111101000011001010111222211211122221111112221221122221111221112222112212122111112211121222211111111111111111111", "positions_angstrom": [[9.705, 2.914, 5.308], [5.353, 4.503, 6.719], [2.316, 9.972, 5.833], [6.119, 3.629, 10.7], [0.91, 6.389, 7.648], [9.13, 8.359, 11.738], [3.235, 6.514, 14.831], [0.956, 6.766, 6.049], [1.642, 8.623, 10.978], [6.154, 0.969, 7.914], [7.594, 1.298, 5.746], [10.492, 2.656, 8.458], [0.578, 3.699, 7.363], [7.081, 8.833, 9.742], [5.405, 2.169, 11.102], [1.625, 7.42, 9.943], [2.111, 10.047, 10.234], [9.18, 1.547, 6.085], [2.738, 8.526, 12.118], [6.654, 5.392, 6.339], [0.702, 4.625, 11.797], [4.142, 8.732, 12.953], [1.204, 1.643, 8.836], [8.177, 1.261, 14.09], [6.445, 0.9, 11.408], [4.777, 2.383, 12.57], [8.717, 4.354, 12.183], [7.882, 5.614, 7.345], [3.874, 9.891, 6.369], [2.011, 6.292, 8.834], [3.386, 5.115, 11.912], [6.434, 6.196, 10.05], [5.508, 2.968, 6.202], [9.645, 8.992, 20.105], [10.183, 0.298, 5.735], [0.75, 9.684, 6.298], [4.953, 0.424, 5.667], [7.556, 7.33, 9.591], [9.308, 1.839, 7.683], [2.249, 4.295, 11.163], [10.162, 2.143, 12.264], [2.321, 2.713, 11.271], [0.666, 5.363, 5.226], [6.073, 1.426, 6.349], [3.725, 6.947, 6.532], [9.153, 5.271, 6.5], [5.13, 4.514, 8.34], [2.113, 4.874, 9.57], [9.919, 3.595, 11.483], [10.303, 4.247, 6.042], [4.221, 5.457, 6.074], [9.951, 3.244, 9.855], [1.63, 0.144, 8.885], [5.083, 9.94, 9.993], [6.313, 4.672, 9.465], [3.804, 10.355, 7.933], [0.087, 0.356, 14.135], [2.442, 7.147, 5.596], [4.506, 8.368, 6.294], [0.769, 9.697, 7.931], [0.193, 8.203, 5.832], [6.429, 9.699, 11.024], [4.959, 1.125, 16.249], [7.91, 7.113, 7.995], [4.909, 0.551, 8.883], [4.0, 10.158, 13.709], [7.689, 4.542, 8.566], [4.522, 1.874, 9.735], [3.37, 6.848, 8.128], [5.571, 8.824, 12.16], [8.844, 7.231, 10.588], [9.721, 1.679, 13.772], [0.928, 6.627, 23.335], [0.92, 2.625, 21.767], [0.928, 5.15, 21.951], [4.426, 1.373, 23.348], [4.666, 9.289, 17.949], [7.736, 2.093, 19.352], [2.678, 5.476, 23.768], [0.786, 2.242, 19.664], [5.866, 1.191, 19.226], [6.127, 3.714, 20.124], [6.176, 4.036, 22.241], [6.178, 0.225, 23.774], [0.925, 1.37, 23.347], [7.924, 10.404, 21.953], [1.877, 5.518, 17.229], [2.62, 3.874, 20.093], [2.668, 9.291, 20.149], [9.573, 1.323, 19.604], [4.469, 3.192, 15.951], [4.318, 2.454, 19.598], [7.927, 6.626, 23.338], [4.423, 7.874, 21.76], [0.926, 10.405, 21.946], [8.636, 6.579, 17.081], [2.675, 2.667, 23.722], [7.922, 2.626, 21.762], [8.001, 9.53, 11.893], [1.262, 5.116, 19.108], [6.179, 7.916, 23.715], [7.926, 1.375, 23.346], [4.427, 10.401, 21.959], [2.676, 4.035, 22.246], [6.999, 5.476, 16.633], [7.932, 3.663, 18.223], [6.127, 8.947, 20.153], [10.434, 6.783, 18.377], [6.176, 9.288, 22.243], [9.675, 9.291, 22.232], [1.142, 7.282, 16.553], [6.291, 5.012, 18.525], [5.063, 6.424, 19.007], [4.427, 6.621, 23.343], [2.67, 7.919, 23.713], [9.669, 2.67, 23.724], [7.922, 7.876, 21.753], [1.005, 8.328, 19.546], [4.723, 3.617, 17.893], [9.677, 5.481, 23.765], [4.426, 5.15, 21.952], [9.619, 5.158, 16.052], [9.677, 7.921, 23.703], [4.29, 8.112, 19.538], [4.423, 2.622, 21.762], [2.675, 9.287, 22.238], [4.021, 5.097, 15.116], [7.741, 1.257, 17.394], [7.886, 6.285, 19.045], [4.208, 7.266, 13.719], [7.874, 8.16, 19.64], [9.678, 0.226, 23.763], [6.177, 5.475, 23.766], [0.902, 3.266, 17.952], [3.019, 7.7, 15.935], [6.339, 10.297, 17.218], [2.672, 0.224, 23.766], [2.333, 6.804, 19.587], [7.926, 5.153, 21.95], [0.929, 7.875, 21.749], [6.173, 2.667, 23.717], [9.674, 4.038, 22.247], [2.729, 2.524, 15.25], [9.999, 2.934, 14.793], [8.089, 3.27, 16.076], [0.139, 8.95, 11.451], [5.194, 4.78, 12.948], [6.81, 9.794, 15.339], [8.874, 9.459, 14.601], [7.684, 8.626, 17.705], [2.995, 10.476, 17.104], [1.146, 3.94, 15.917], [9.19, 7.728, 13.218], [2.432, 1.448, 13.033], [5.946, 0.927, 14.053], [10.238, 4.045, 20.081], [9.763, 7.858, 15.893], [2.691, 1.405, 19.061], [6.146, 3.136, 14.894], [1.611, 6.112, 14.634], [9.985, 5.68, 13.561], [1.365, 8.966, 17.675]]}, "structure_after_r2SCAN": {"cell_angstrom": [10.5, 10.5, 29.0], "elements": "O Si O O O Si Si Si Si O O Si O O Si O O Si O O O Si O O O O O Si Si Si O O O O O Si O Si O Si O O O Si Si O O O Si Si O O Si O Si O O O O O O Si O O Si O O O O O O Si Hf O O Hf O Hf O Hf O O Hf O Hf O O O O O Hf Hf Hf O O Hf O O O Hf O Hf O Hf O O O O Hf Hf Hf Hf O Hf O O O Hf O O O O O Hf O Hf O O O O Hf O O O O Hf O O O O O Hf O O Y O Ca O Y O Ca Y O Ca Y O O O O O Ca O", "tags": "000101101000011110101101111000110100010111000001100111101000011001010111222211211122221111112221221122221111221112222112212122111112211121222211111111111111111111", "positions_angstrom": [[9.705, 2.914, 5.308], [5.353, 4.503, 6.719], [2.316, 9.972, 5.833], [6.138, 3.685, 10.688], [0.91, 6.389, 7.648], [9.133, 8.478, 11.741], [3.564, 6.534, 14.432], [0.956, 6.766, 6.049], [1.748, 8.594, 11.033], [6.154, 0.969, 7.914], [7.594, 1.298, 5.746], [10.492, 2.656, 8.458], [0.578, 3.699, 7.363], [6.953, 8.814, 9.604], [5.462, 2.185, 10.941], [1.706, 7.409, 9.972], [2.011, 10.066, 10.272], [9.18, 1.547, 6.085], [3.006, 8.656, 12.011], [6.654, 5.392, 6.339], [0.893, 4.538, 11.79], [4.384, 8.819, 12.898], [1.204, 1.643, 8.836], [8.465, 1.185, 13.921], [6.701, 1.082, 10.965], [4.826, 2.088, 12.402], [8.964, 4.206, 12.337], [7.882, 5.614, 7.345], [3.874, 9.891, 6.369], [2.011, 6.292, 8.834], [3.611, 5.052, 11.729], [6.462, 6.205, 10.073], [5.508, 2.968, 6.202], [10.149, 9.211, 19.575], [10.183, 0.298, 5.735], [0.75, 9.684, 6.298], [4.953, 0.424, 5.667], [7.561, 7.357, 9.579], [9.308, 1.839, 7.683], [2.415, 4.254, 11.066], [10.437, 1.954, 12.136], [2.45, 2.678, 11.095], [0.666, 5.363, 5.226], [6.073, 1.426, 6.349], [3.725, 6.947, 6.532], [9.153, 5.271, 6.5], [5.13, 4.514, 8.34], [2.138, 4.856, 9.509], [10.125, 3.471, 11.529], [10.303, 4.247, 6.042], [4.221, 5.457, 6.074], [9.995, 3.244, 9.871], [1.601, 0.145, 8.898], [5.048, 10.007, 10.06], [6.314, 4.701, 9.446], [3.804, 10.355, 7.933], [0.271, -0.07, 13.936], [2.442, 7.147, 5.596], [4.506, 8.368, 6.294], [0.769, 9.697, 7.931], [0.193, 8.203, 5.832], [6.598, 9.879, 10.852], [5.363, 1.256, 15.912], [7.91, 7.113, 7.995], [4.909, 0.551, 8.883], [4.072, 10.06, 13.894], [7.689, 4.542, 8.566], [4.533, 1.946, 9.597], [3.37, 6.848, 8.128], [5.834, 9.31, 12.255], [8.828, 7.312, 10.596], [10.065, 1.339, 13.618], [1.435, 6.87, 22.783], [1.427, 2.868, 21.215], [1.435, 5.393, 21.399], [4.933, 1.616, 22.795], [4.985, 9.451, 17.461], [8.239, 2.473, 18.773], [3.184, 5.719, 23.215], [1.266, 2.383, 19.168], [6.378, 1.428, 18.78], [6.663, 3.966, 19.544], [6.682, 4.279, 21.689], [6.685, 0.467, 23.221], [1.431, 1.612, 22.794], [8.431, 10.646, 21.4], [2.276, 5.602, 16.725], [3.152, 4.104, 19.578], [3.126, 9.493, 19.616], [10.001, 1.575, 19.046], [4.792, 3.17, 15.494], [4.745, 2.62, 19.101], [8.433, 6.868, 22.785], [4.93, 8.116, 21.207], [1.433, 10.648, 21.393], [9.161, 6.141, 16.689], [3.182, 2.909, 23.169], [8.428, 2.869, 21.209], [8.212, 9.775, 11.459], [1.745, 5.272, 18.641], [6.685, 8.159, 23.163], [8.432, 1.617, 22.793], [4.934, 10.644, 21.406], [3.183, 4.277, 21.693], [7.328, 5.764, 16.049], [8.44, 4.016, 17.522], [6.645, 9.165, 19.515], [10.884, 6.863, 17.992], [6.683, 9.531, 21.691], [10.182, 9.533, 21.679], [1.562, 7.359, 16.141], [6.582, 5.219, 17.902], [5.384, 6.618, 18.35], [4.934, 6.864, 22.79], [3.177, 8.162, 23.16], [10.175, 2.913, 23.171], [8.429, 8.119, 21.2], [1.478, 8.538, 19.024], [5.119, 3.753, 17.377], [10.184, 5.724, 23.213], [4.932, 5.392, 21.4], [9.98, 4.854, 15.43], [10.183, 8.164, 23.15], [4.721, 8.29, 19.039], [4.93, 2.865, 21.21], [3.182, 9.53, 21.685], [4.269, 5.094, 14.728], [8.136, 1.491, 16.906], [8.185, 6.455, 18.551], [4.598, 7.242, 13.321], [8.4, 8.337, 19.058], [10.184, 0.469, 23.211], [6.683, 5.717, 23.213], [1.399, 3.429, 17.508], [3.422, 7.785, 15.477], [6.68, 10.5, 17.057], [3.178, 0.467, 23.214], [2.825, 7.029, 19.004], [8.432, 5.396, 21.398], [1.435, 8.118, 21.196], [6.68, 2.91, 23.164], [10.181, 4.281, 21.694], [3.063, 2.419, 14.858], [10.534, 2.459, 14.691], [8.466, 3.136, 15.408], [0.272, 8.7, 11.659], [5.549, 4.899, 12.72], [6.938, 9.83, 15.155], [9.024, 9.343, 14.985], [8.352, 9.038, 17.203], [3.464, 10.257, 15.975], [1.538, 3.93, 15.431], [8.858, 7.903, 13.208], [2.638, 1.359, 12.779], [6.261, 0.825, 13.764], [10.675, 4.25, 19.568], [10.125, 7.479, 15.476], [3.144, 1.581, 18.708], [6.418, 3.209, 14.372], [1.949, 6.248, 14.189], [10.177, 5.992, 13.317], [1.684, 9.134, 17.101]]}, "run_times": ["melt and quench of 2 cells with the learned potential PET-MAD, 64 runs (162 atoms): 2,284 to 5,014 s each on 4 vCPUs (AMD EPYC, Intel Xeon).", "r²SCAN relaxation, 128 runs (162 atoms): 101 to 951 s each on 16 vCPUs (AMD EPYC, Intel Xeon).", "HSE06 single point, 4 runs (162 atoms): 421 to 576 s each on 16 vCPUs (AMD EPYC)."]}